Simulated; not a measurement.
{"film": "amorphous In–Ga–Zn oxide (In:Ga:Zn = 2:1:1)", "defect": "one H in an oxygen vacancy", "method": "Plane-wave PAW DFT in VASP 6.6.1, with the potentials In_d, Ga_d_GW, Zn, O and H, at 450 eV, in a periodic amorphous cell of about 72 metal atoms, made self-consistent at the one k-point (¼, ¼, ¼). Each run begins with a rough one in PBEsol, which in a charged cell gives a BRMIX warning, as it starts from neutral atoms. Every run is a single point at a structure that r²SCAN relaxed in our DFT code, in a cell that a learned potential had quenched. A defect's structure is a minimum from a search about one site. It needn't be the lowest there, nor its charge the stable one. The cell has one defect for about 100 O, and a uniform background cancels any charge. Its O are matched to the perfect film's by the least movement, which also names any vacant site, and a distance from the defect is from the nearest of that site and its H. r²SCAN and LAK are meta-GGAs, and HSE06 is a screened hybrid. A shift is a core electron's binding energy, as XPS sees it, less its element's mean in the perfect cell. An initial-state shift has no hole, and is that of the depth of r²SCAN's 1s level, for the metals too. A shift with the hole comes from the cost in total energy of taking an electron from one atom's O 1s, In 3d, Ga 2p or Zn 2p shell and out of the cell, while the valence electrons relax, without spin, and the atoms and the other core electrons are held. That cost less the 1s level's depth is set against its mean over eight O, or two atoms of that metal, drawn at random from the perfect cell, and the difference is added to the initial-state shift. A defect's cell is aligned with the perfect one on the levels of the half of the atoms that lie furthest from the defect. The atoms described are any hydroxyl's O, the nearest metal to any H on metal and, where electrons are trapped, the nearby metal or pair of metals whose spheres gain most s electrons in r²SCAN. Beside an H, those must also match the metals that hold the electrons in our DFT code. If that leaves no O or no metal, the most changed one is added, which is that within 4 Å whose 1s level the defect moves most, up or down. In, Ga and Zn count as bonded to O within 2.65, 2.35 and 2.5 Å, and to H within 2.45, 2.2 and 2.25, and H to O within 1.3.", "film's_making": "The film is modelled by 8 cubic, periodic and stoichiometric cells of 171 atoms, with no surface and no hydrogen of their own. A learned potential cooled each from a melt, at 10 K/ps from 1,900 to 700 K, at no pressure. r²SCAN relaxed the cells to zero pressure, though a cube keeps a shear stress of about 1 GPa, and aged them: it put a vacancy (neutral, and +2) or a proton at each O, or a hydride beside each metal atom, relaxed, undid that and relaxed again, and kept any form that was over 0.04 eV lower with no O–O or metal–metal bond. A wider search can still find lower ones. A sputtered or ALD film isn't made so, and its structure may differ.", "known_errors": "An initial-state shift can have the wrong sign beside a defect: in our first 450 or so defects, r²SCAN's hole added 0.4 to 1.0 eV at a hydroxyl, and took 0.3 to 1.0 eV from a metal with trapped electrons, 0.2 ± 0.1 from a hydride's metal and 0.1 ± 0.2 from an O beside a vacancy. Beside a charged defect that was alone, with no free carriers, the shifts would be roughly 0.2 eV higher for each positive charge and lower for each negative one, which can be 100% of them, and that isn't added. The few drawn atoms leave the zero of the shifts with a hole unsure by about 0.04 eV, or 8% of a shift of 0.5 eV. In five defects' cells, a cutoff of 600 eV or four k-points moved r²SCAN's shifts by at most 0.01 eV, or 2% of their mean size. Between gases, such shifts were within about 5% of those of PySCF with all electrons, though each metal had only two or three gases. No larger cell was tried, and no second code has repeated a film.", "lab_check": "Against hydroxyls' measured O 1s shifts in eight crystalline hydroxides and oxyhydroxides, r²SCAN's were 14% (0.16 eV) off on average, mostly too small, which passes our bar of 25%. LAK's and HSE06's were 12% off. In amorphous InGaZnO₄, ZnGa₂O₄ and ZnAl₂O₄, seven separations of O 1s from a metal's line, less the same in that metal's own oxide, were 92% (0.23 eV) off in r²SCAN, which misses that bar, though the sources themselves scatter by 0.1 to 0.3 eV. The shifts of metal–metal bonds in GaSe and InSe had the right sign and were 33% too small, but are too few for a test. No shift at a vacancy or a hydride was checked.", "series": "XPS shifts: single H atoms in oxygen vacancies in amorphous In–Ga–Zn oxide (In:Ga:Zn = 2:1:1)", "cell": {"name": "cell 6, site 99", "atoms_with_no_defect": "In36 Ga18 Zn18 O99", "side_Å": 13.0, "film's_density_g/cm³": 6.1}, "charge": "−1", "hydrogen_is": "H on metal", "metals_about_the_vacant_site_in_the_perfect_film": "In2Ga", "atoms_within_4_Å_of_the_defect_or_described_below,_by_their_numbers_in_this_cell,_xyz_in_Å": "the vacant site: 0.67 1.91 -0.68; H 170: 0.00 0.00 0.00; Ga 36: -0.32 3.05 -0.79; In 8: -0.54 0.17 -1.64; In 33: 2.36 2.29 -0.89; O 153: -1.50 2.04 -1.89; O 155: -0.61 0.36 2.45; O 144: -1.26 3.29 0.79; In 13: -1.08 -1.58 2.04; O 131: 1.82 -2.17 0.21; O 105: -2.31 -1.09 -1.25; O 124: 1.50 -0.58 -2.44; O 122: -0.06 4.78 -1.47; O 117: 0.57 1.90 -3.78; Ga 51: 2.75 -1.26 -1.11; O 163: 3.54 0.40 -0.94; Ga 39: 1.05 0.75 3.21; O 136: -1.25 -3.14 0.74; O 160: 2.59 0.57 2.23; O 95: 3.29 2.50 -2.90; Zn 70: -3.50 -0.12 -0.16; O 169: 0.93 -1.81 2.96; O 83: 4.09 2.49 0.35; O 94: 2.92 4.75 -1.18; Zn 59: -1.82 -2.97 -1.24; In 30: -1.73 2.12 2.51; O 135: -0.02 -3.22 -2.00; In 12: 2.86 -1.58 2.02; O 114: -1.16 -0.46 -3.64; O 96: -3.34 -1.28 1.47; In 21: 2.43 0.81 -3.95; Zn 58: 1.40 5.71 -0.46; In 27: 0.61 -3.90 0.01", "about_this_form": ["Its H is bonded as at charge +1, and metals nearby trap the two further electrons. Except in Ga-rich films with no In, such forms nearly always lie over their site's form at +1 in HSE06, even with the Fermi level at the conduction edge."], "atoms": [{"line": "O 1s of atom 117", "is": "the most changed O within 4 Å", "neighbours_(and_how_many_O_each_metal_has)": "Ga at 1.84 Å (4 O), In at 2.15 Å (5 O), In at 2.16 Å (6 O)", "from_the_defect_Å": 3.11, "in_the_perfect_film": "Ga at 1.87 Å (4 O), In at 2.22 Å (6 O), In at 2.23 Å (5 O), In at 2.34 Å (6 O)", "moved_from_there_Å": 0.12, "initial-state_shift_in_r²SCAN_eV": -0.2, "of_which_the_change_from_the_perfect_film_eV": -0.37, "shift_with_the_hole_eV": {"r²SCAN": -0.23, "LAK": -0.21, "HSE06": -0.23}}, {"line": "In 3d of atom 8", "is": "the nearest metal to an H on metal", "neighbours": "O at 2.12, 2.18, 2.21 and 2.31 Å; H at 1.74 Å; nearest metal Ga at 3.02 Å", "from_the_defect_Å": 1.74, "in_the_perfect_film": "O at 2.14, 2.14, 2.16, 2.20, 2.21 and 2.34 Å; nearest metal Ga at 2.92 Å", "moved_from_there_Å": 0.52, "initial-state_shift_in_r²SCAN_eV": 0.26, "of_which_the_change_from_the_perfect_film_eV": 0.16, "shift_with_the_hole_eV": {"r²SCAN": 0.06, "LAK": 0.08, "HSE06": 0.02}}, {"line": "In 3d of atom 33", "is": "a metal with a share of the trapped electrons", "neighbours": "O at 2.14, 2.23, 2.23 and 2.54 Å; nearest metal Ga at 2.80 Å", "from_the_defect_Å": 1.75, "in_the_perfect_film": "O at 2.05, 2.07, 2.14, 2.14 and 2.26 Å; nearest metal Ga at 3.17 Å", "moved_from_there_Å": 0.31, "s_electrons_gained_in_r²SCAN": 0.15, "initial-state_shift_in_r²SCAN_eV": 0.3, "of_which_the_change_from_the_perfect_film_eV": 0.29, "shift_with_the_hole_eV": {"r²SCAN": -0.19, "LAK": -0.16, "HSE06": -0.23}}, {"line": "Ga 2p of atom 36", "is": "a metal with a share of the trapped electrons", "neighbours": "O at 1.85, 1.87 and 1.90 Å; nearest metal In at 2.80 Å", "from_the_defect_Å": 1.52, "in_the_perfect_film": "O at 1.81, 1.85, 1.86 and 1.87 Å; nearest metal In at 2.92 Å", "moved_from_there_Å": 0.41, "s_electrons_gained_in_r²SCAN": 0.05, "initial-state_shift_in_r²SCAN_eV": 0.16, "of_which_the_change_from_the_perfect_film_eV": 0.32, "shift_with_the_hole_eV": {"r²SCAN": -0.29, "LAK": -0.34, "HSE06": -0.29}}], "other_atoms_within_4_Å": {"columns": "the atom (and its neighbours), its distance from the defect in Å, its initial-state shift in r²SCAN, and the change in that from the perfect film, in eV", "rows": ["O 153 (InGaZn) 2.49 -0.07 0.06", "O 155 (In2Ga) 2.55 0.04 -0.04", "O 144 (InGaZn) 2.79 -0.14 -0.04", "In 13 (5 O) 2.80 0.11 0.11", "O 131 (In2Ga) 2.84 -0.27 -0.06", "O 105 (InZn3) 2.85 -0.24 -0.21", "O 124 (In3Ga) 2.92 0.15 -0.24", "O 122 (Ga2Zn) 3.07 0.17 -0.18", "Ga 51 (4 O) 3.22 -0.23 -0.12", "O 163 (InGa2) 3.25 -0.44 -0.11", "Ga 39 (4 O) 3.45 0.11 -0.02", "O 136 (In2Zn) 3.46 -0.29 0.05", "O 160 (In2Ga) 3.47 -0.06 0.05", "O 95 (In3Zn) 3.48 0.06 -0.20", "Zn 70 (3 O, was 4 O) 3.50 0.43 0.30", "O 169 (In2Ga) 3.60 0.11 0.02", "O 83 (In3Ga) 3.62 -0.41 -0.05", "O 94 (In3Zn) 3.66 -0.10 -0.34", "Zn 59 (5 O) 3.70 -0.24 -0.20", "In 30 (6 O) 3.72 0.06 -0.06", "O 135 (In2Zn2) 3.79 -0.30 0.04", "In 12 (5 O, was 6 O) 3.84 -0.28 0.00", "O 114 (In3Zn) 3.85 0.26 -0.02", "O 96 (In2GaZn) 3.87 0.10 0.08", "In 21 (6 O) 3.87 0.09 -0.10", "Zn 58 (4 O) 3.88 0.01 -0.12", "In 27 (6 O) 3.95 -0.04 -0.04"]}, "initial-state_shifts_in_r²SCAN_of_the_cell's_98_O": {"mean_change_from_the_perfect_film_of_the_18_within_4_Å_eV": -0.09, "greatest_eV": {"here": 0.84, "at_the_same_sites_in_the_perfect_film": 0.85}, "number_over_+0.8_eV": {"here": 1, "at_the_same_sites_in_the_perfect_film": 1}}, "rough_addition_to_the_shifts_beside_the_defect_if_it_were_alone,_with_no_background_or_free_carriers,_as_a_point_charge_in_the_film's_calculated_static_permittivity_eV": -0.19, "mean_seconds_for_one_hole_on_16_vCPUs,_with_the_last_two_starting_from_r²SCAN's_orbitals": {"the start in PBEsol": 298, "r²SCAN": 473, "LAK": 588, "HSE06": 2595}, "run_times": ["r²SCAN ground state, with core levels and field gradients, in VASP, 2 runs (171 atoms): 451 to 719 s each on 16 vCPUs (AMD EPYC).", "single points with a core hole in r²SCAN, then LAK, then HSE06, in VASP, 4 runs (171 atoms): 3,277 to 4,977 s each on 16 vCPUs (AMD EPYC, Intel Xeon).", "LAK ground state, with core levels and field gradients, in VASP (171 atoms): 629 s on 16 vCPUs (AMD EPYC).", "HSE06 ground state, with core levels and field gradients, in VASP (171 atoms): 4,313 s on 16 vCPUs (AMD EPYC)."]}